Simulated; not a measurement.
{"formula": "HgCdS2", "space_group": "P-4m2", "property": "dielectric response", "method": {"name": "r²SCAN perturbation theory for the field, and r²SCAN+rVV10 finite displacements for the vibrations, at 0 K", "program": "dft", "known_error": "In our tests against measurements, in r²SCAN, electronic permittivities of main-group and closed-shell compounds were typically 4% too high (65 crystals), and static ones under 20 were 4% off (85, mostly measured at room temperature)."}, "notes": ["In our tests on crystals that have gaps under 1.5 eV and no Pb or Bi, the electronic permittivity was up to 40% off.", "The indices and the reflectance, at normal incidence, hold well below the gap and above the vibrations, and the polarisability is by Clausius and Mossotti's relation. A single permittivity is a mean over directions, and the single index and the reflectance follow from the mean electronic permittivity. The principal indices are listed lowest first, and the birefringence is their spread.", "Tensors have x along a and y in the plane of a and b, and a Born tensor is that of the atom at its site's listed position, with a row for each direction of the field.", "The listed frequencies are harmonic, at Γ and transverse, with each degenerate set given once. Stability away from Γ wasn't calculated.", "The static permittivity is for a cell that keeps its shape, so it leaves out any part from a piezoelectric strain.", "The values leave out spin–orbit coupling.", "The remaining notes are on the crystal's structure and ground state.", "Without spin–orbit coupling, a narrow gap in r²SCAN+rVV10 of a compound of Sb, Te, Hg or Tl can be too wide as well as too narrow."], "caution": "Some of these results are doubtful; see the notes after them.", "values": {"static_permittivity": 15.0, "electronic_permittivity": 7.36, "ionic_permittivity": 7.6, "refractive_index": 2.71, "principal_refractive_indices": [2.692, 2.725, 2.725], "birefringence": 0.033, "reflectance_below_the_gap": 0.213, "electronic_polarisability_Å3_per_formula_unit": 16.4, "static_permittivity_tensor": [[16.0, 0, 0], [0, 16.0, 0], [0, 0, 13.0]], "electronic_permittivity_tensor": [[7.42, 0, 0], [0, 7.42, 0], [0, 0, 7.25]], "born_charges_e": [{"site": "Hg", "mean": 2.72, "tensor": [[2.8, 0, 0], [0, 2.8, 0], [0, 0, 2.55]]}, {"site": "Cd", "mean": 2.27, "tensor": [[2.2, 0, 0], [0, 2.2, 0], [0, 0, 2.4]]}, {"site": "S", "mean": -2.49, "tensor": [[-2.3, 0, 0], [0, -2.69, 0], [0, 0, -2.48]]}], "infrared_active_frequencies_cm-1": [28, 119, 201, 207, 273], "permittivity_that_each_adds": [2.01, 0.21, 3.59, 1.7, 0.09], "other_optical_frequencies_cm-1": [284], "highest_polar_longitudinal_frequency_cm-1": 283}, "structure": {"cell": {"a": 4.16, "c": 5.85}, "sites": [["Hg", "1a", 0, 0, 0], ["Cd", "1c", 0.5, 0.5, 0.5], ["S", "2g", 0, 0.5, 0.2533]], "relaxed_in": "r²SCAN+rVV10", "starting_structure": "a calculated one from the Open Quantum Materials Database"}, "ground_state": {"method": "r²SCAN+rVV10", "program": "dft", "energy_above_hull_meV_per_atom": 26, "magnetic_order": "none"}, "notes_on_the_results": {"notes": ["The least direct gap is only 0.60 eV in r²SCAN+rVV10, whose gaps are usually too narrow, so the electronic permittivity and the figures that grow with it may be too large. In our tests r²SCAN's ε∞ was 7% above measurement in GaAs, but 29% in Cu₂O, whose band edge has d states.", "Of the 7.60 that the ions add to the mean permittivity, 3.59 comes from the vibration at 201 cm⁻¹ (kinetic energy 84% S and 10% Cd), 2.01 from that at 28 cm⁻¹ (50% Cd, 39% Hg and 11% S) and 1.70 from that at 207 cm⁻¹ (76% S and 23% Cd). The polar vibrations' mean frequency, weighted by what each adds and taken over inverse squares, is 54 cm⁻¹.", "The lowest optical vibration's kinetic energy is 50% Cd, 39% Hg and 11% S, and the highest one's 100% S."]}, "run_times": {"this_property": ["r²SCAN+rVV10 finite-difference Γ-point phonons with their ground state (4 atoms, 392 k-points): 38 s on 16 vCPUs (AMD EPYC).", "r²SCAN DFPT permittivity and Born charges with their ground state (4 atoms, 392 k-points, further k-points of its own for the field's response): 48 s on 4 vCPUs (AMD EPYC).", "Together these used 13 vCPU-minutes."]}}